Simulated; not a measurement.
{"formula": "TaMnNi", "space_group": "Imma", "property": "electric field gradients and quadrupole couplings", "method": {"name": "r²SCAN", "program": "our DFT code", "known_error": "In our tests on 74 crystals, none a known magnet or with a U, 83 quadrupole couplings lay typically 10% from the measured ones, but small ones can be far off, and in four salts with nearly degenerate d orbitals Fe's Mössbauer splittings were mostly 1.6 to 3 times too large."}, "notes": ["The gradients are for atoms at rest. Vzz is the tensor's principal value of largest size. A coupling is the size of eQVzz/h, for the isotope's tabulated quadrupole moment Q (Stone, IAEA, INDC(NDS)-0833, 2021).", "Spin–orbit coupling is left out, which can move the gradients at and beside Ta. In our tests it moved some heavy elements' by next to nothing, and Bi's in Bi₂Se₃ by over half.", "The gradient at Ni is less sure than the known error says. In our repeats of gradients over 0.3 × 10²¹ V/m² that passed our other checks, our DFT code's and VASP's sizes differed by over a quarter at 17 of 48 sites of Ni and 12 of 44 of Ir, against 4% of all others.", "The remaining notes are on the crystal's structure and ground state.", "r²SCAN can give a metal moments that are too large, or that the real one lacks, and can choose the wrong order."], "caution": "Some of these results are doubtful; see the notes after them.", "values": {"sites": {"Ta": {"Vzz_1e21_V_per_m2": -5.36, "asymmetry": 0.68, "isotope": "181Ta", "quadrupole_coupling_size_MHz": 411, "highest_NQR_line_MHz": 83.7}, "Mn": {"Vzz_1e21_V_per_m2": -1.71, "asymmetry": 0.66, "Vzz_axis": "at 72° to its shortest bond (to Mn)", "isotope": "55Mn", "quadrupole_coupling_size_MHz": 13.7, "highest_NQR_line_MHz": 3.83}, "Ni": {"Vzz_1e21_V_per_m2": 1.9, "asymmetry": 0.98, "isotope": "61Ni", "quadrupole_coupling_size_MHz": 7.44, "highest_NQR_line_MHz": 4.27}}}, "structure": {"cell": {"a": 4.804, "b": 4.872, "c": 6.887}, "sites": [["Ta", "4e", 0, 0.25, 0.6227], ["Mn", "4c", 0.25, 0.25, 0.25], ["Ni", "4a", 0, 0, 0]], "relaxed_in": "r²SCAN", "starting_structure": "a calculated one from the Alexandria database"}, "ground_state": {"method": "r²SCAN", "program": "our DFT code", "energy_above_hull_meV_per_atom": 66, "magnetic_order": "antiferromagnetic"}, "notes_on_the_results": {"notes": ["By Löwdin's projections, Mn's d orbitals hold 5.73 electrons, and dxy + dx²−y² − (dxz + dyz)/2 − dz² is −0.03, with z along the axis of Vzz. These counts move charge from anions to cations, so they compare only between sites with like neighbours, and to about 0.03 electron. A positive imbalance makes Vzz more positive, but uneven p orbitals, which aren't counted, often outweigh it.", "At Ta and Ni, a coarser mesh of k-points may change the gradient by up to a quarter, or by 0.04 × 10²¹ V/m² where it is small.", "The gradients are those of the magnetic state, whose order, uneven filling of the orbitals or slight distortion can give a site a gradient or an asymmetry that the structure's symmetry forbids. Where it makes a site's atoms differ, the largest is given. Vzz runs from +1.01 to +1.90 at Ni. An NQR line leaves out the hyperfine field of that order, which would split it.", "Where the asymmetry is near 1, Vzz's sign and axis say little.", "The remaining notes are on the crystal's structure and ground state.", "In its magnetic order, a distortion shifts atoms by up to 0.01 Å, which is averaged out in the structure that is given."]}, "run_times": {"this_property": ["Our DFT code, r²SCAN single point with electric field gradients, 2 runs (12 atoms, spin-polarised): 38 s (1,183 k-points) and 53 s (500 k-points) on 16 vCPUs.", "Our DFT code, r²SCAN single point (12 atoms, 500 k-points, spin-polarised): 43 s on 16 vCPUs (Intel Xeon).", "Together these used 36 vCPU-minutes."]}}